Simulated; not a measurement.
{"formula": "C20H22AuF6N2O6Sb", "space_group": "P-1", "property": "refractive index and optical absorption", "method": {"name": "r²SCAN+rVV10 by independent particles, moved to HSE06's gap, without excitons, local fields, phonons or spin–orbit coupling", "program": "dft", "known_error": "In our tests on three crystals of molecules or rare-gas atoms the refractive index was 6 to 9% too high, partly because their relaxed cells are denser than the measured ones."}, "notes": ["If p, d or f levels of Au and Sb form a band edge, spin–orbit coupling mixes them, which can shrink the spread between polarisations.", "The onsets rest on HSE06's gap, which is too narrow in such crystals, and leave out excitons, which lower a real edge and so take back much of that error, or reverse it. In our two tests, that gap lay 0.3 and 0.4 eV above the measured edge of absorption.", "Coordinates of k are in the reciprocal axes of the conventional cell.", "The remaining notes are on the crystal's structure and ground state.", "In a crystal of molecules, the gap in r²SCAN+rVV10 was typically 35 to 45% narrower than by G₀W₀ in our tests."], "structure": {"cell": {"a": 7.283, "b": 8.649, "c": 10.545, "alpha": 97.42, "beta": 108.35, "gamma": 103.72}, "sites": [["N", "2i", 0.1789, 0.898, 0.9429], ["H", "2i", 0.0367, 0.3308, 0.9428], ["H", "2i", 0.0705, 0.3585, 0.3146], ["H", "2i", 0.0835, 0.2801, 0.7882], ["H", "2i", 0.1375, 0.5585, 0.4185], ["H", "2i", 0.2083, 0.9405, 0.2465], ["H", "2i", 0.2787, 0.3117, 0.9512], ["H", "2i", 0.2709, 0.4174, 0.4771], ["H", "2i", 0.3007, 0.2156, 0.336], ["H", "2i", 0.3819, 0.8241, 0.2967], ["H", "2i", 0.4131, 0.0108, 0.4066], ["H", "2i", 0.4183, 0.3596, 0.7833], ["Au", "1a", 0, 0, 0], ["Sb", "1b", 0, 0, 0.5], ["C", "2i", 0.1492, 0.3493, 0.8942], ["C", "2i", 0.1944, 0.46, 0.3878], ["C", "2i", 0.2676, 0.8314, 0.8931], ["C", "2i", 0.3385, 0.5771, 0.8391], ["C", "2i", 0.3697, 0.7445, 0.8351], ["C", "2i", 0.3652, 0.9458, 0.3006], ["C", "2i", 0.3988, 0.2708, 0.2856], ["C", "2i", 0.4278, 0.4343, 0.2762], ["C", "2i", 0.4393, 0.4876, 0.7837], ["C", "2i", 0.4972, 0.8183, 0.769], ["O", "2i", 0.2072, 0.5205, 0.8993], ["O", "2i", 0.3336, 0.5295, 0.3252], ["O", "2i", 0.493, 0.0266, 0.2351], ["F", "2i", 0.0466, 0.9838, 0.6841], ["F", "2i", 0.1117, 0.8266, 0.4729], ["F", "2i", 0.259, 0.1535, 0.5531]], "relaxed_in": "r²SCAN+rVV10", "starting_structure": "a measured one from the Crystallography Open Database"}, "values": {"refractive_index_at_long_wavelengths": 1.73, "electronic_permittivity": 2.99, "refractive_index_at_589_nm": 1.79, "refractive_index_at_589_nm_by_polarisation": {"at 48° from c": 1.51, "at 35° from b": 1.74, "at 34° from a": 2.07}, "birefringence_at_long_wavelengths": 0.467, "birefringence_at_589_nm": 0.562, "abbe_number": 15, "onset_of_direct_absorption_at_1_per_μm_eV": 3.87, "onset_above_band_gap_eV": 0.0, "onset_of_direct_absorption_at_10_per_μm_eV": 3.89, "direct_absorption_at_589_nm_per_μm": 0, "efficiency_of_an_ideal_solar_cell_0.5_μm_thick_by_direct_absorption_percent": 0.1}, "ground_state": {"method": "r²SCAN+rVV10", "program": "dft", "energy_above_hull_meV_per_atom": 284, "magnetic_order": "none"}, "notes_on_the_results": {"notes": ["Every transition is moved up by 0.76 eV, which makes the least direct gap 3.87 eV, as in HSE06. That is also its band gap.", "The transition across r²SCAN+rVV10's least direct gap, at the zone-boundary point k = (0.5, 0, 0), is allowed: its Kane energy 2|p|²/m is 2.24 eV, as a mean over polarisations.", "Some polarisation reaches 1 per μm at 3.87 eV, and at 4.18 eV all of them do, a spread of 0.31 eV. The first polarisation lies at 24° from a and the last at 39° from c, 89° apart.", "Up to 11 eV, the mean ε₂, smoothed by 0.1 eV, has 6 peaks, of which the lowest in energy and the most prominent are 3.8 at 4.2 eV, 3.0 at 5.9 eV, 2.9 at 6.7 eV and 1.3 at 8.6 eV.", "The remaining notes are on the crystal's structure and ground state.", "Its volume ends 5% smaller than in the measured structure from which it began. The calculation leaves out thermal and zero-point expansion."]}, "run_times": {"this_property": ["HSE06 single point with band energies (58 atoms, 12 k-points, bands at 7 k-points): 44 s on 16 vCPUs (Intel Xeon).", "r²SCAN+rVV10 single point with independent-particle optics (58 atoms, 36 k-points, 255 bands, k·p interpolation between the k-points): 75 s on 16 vCPUs (Intel Xeon).", "r²SCAN+rVV10 single point with independent-particle optics (58 atoms, 36 k-points, 1 k-point for the optics, 82 empty bands): 69 s on 16 vCPUs (Intel Xeon).", "Together these used 50 vCPU-minutes."]}}